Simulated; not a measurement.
{"formula": "SrGe2", "space_group": "P-3m1", "property": "relaxed structure and ground state", "method": {"name": "PBE+D3", "program": "dft", "in_general": "The crystal is relaxed with density functional theory in a plane-wave PAW code, using PBE+D3, with spin. That is PBE, a GGA functional, with the D3(BJ) correction for dispersion forces. DFT starts from a learned potential's guess (PET-MAD or PET-OMat) where that lies near the starting structure, and from the starting structure too where the guess goes far. A few collinear magnetic orders are tried wherever a moment survives, and the relaxation keeps the starting symmetry unless such an order lowers it. All this is at 0 K, for perfectly ordered crystals, without zero-point energy, spin–orbit coupling or a Hubbard U."}, "values": {"volume_Å3_per_atom": 24.92, "density_g_per_cm3": 5.17, "formation_energy_eV_per_atom": -0.554, "band_gap_eV": 0.0, "magnetic_order": "none"}, "structure": {"cell": {"a": 4.124, "c": 5.076}, "sites": [["Sr", "1a", 0, 0, 0], ["Ge", "2d", "1/3", "2/3", 0.4023]], "relaxed_in": "PBE+D3", "starting_structure": "a measured one from the Crystallography Open Database", "before_relaxation": {"space_group": "P-3m1", "cell": {"a": 4.104, "c": 5.165}, "sites": [["Sr", "1a", 0, 0, 0], ["Ge", "2d", "1/3", "2/3", 0.406]]}}, "measured": ["Measured at an unlisted temperature: a = 4.104 Å and c = 5.165 Å (Zeitschrift für Naturforschung B 34, 524, 1979; COD 7221212). That crystal was made under high pressure. The relaxed volume is 0.8% smaller. In the measured cell, the relaxed fractional coordinates put every atom within 0.02 Å of its measured place."], "notes_on_the_results": {"notes": ["Relaxed SrGe₂: space group P-3m1, 3 atoms in the primitive cell, 24.92 Å³ per atom, 5.17 g/cm³", "Neighbours: Sr has 6 Ge at 3.14 Å [octahedron, angles 82 to 98°]. Ge has 3 Ge at 2.58 Å and 3 Sr at 3.14 Å.", "Formation energy: −0.554 eV per atom, from fcc Sr (space group Fm-3m) and Ge (space group Fd-3m).", "Magnetism: no moments survive from a start with parallel spins.", "Band gap (PBE+D3): none, as the valence and conduction bands overlap, by at least 0.44 eV. The density of states at the Fermi level, averaged over about 0.1 eV, is 0.13 per eV per atom."]}, "run_times": {"this_calculation": ["PBE+D3 single point, 3 runs (3 atoms): from 3 s (525 k-points, light settings) to 5 s (144 k-points, spin-polarised) on 4 vCPUs, summing to 12 s.", "PBE+D3 relaxation (3 atoms, 486 k-points, 6 steps): 7 s on 4 vCPUs (Intel Xeon).", "PBE+D3 relaxation (3 atoms, 3,328 k-points, 5 steps): 4 s on 16 vCPUs (AMD EPYC).", "PBE+D3 single point with band energies, 4 runs (3 atoms, 800 k-points): from 3 s (bands at 33 k-points) to 15 s (bands at 1,083 k-points) on 4 vCPUs, summing to 36 s.", "s-dftd3, D3 dispersion energies at several volumes (3 atoms): 1 s on 4 vCPUs (Intel Xeon).", "Together these used 4.8 vCPU-minutes."]}}